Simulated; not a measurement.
{"formula": "Cu2O", "space_group": "Pn-3m", "property": "band gap", "method": {"name": "HSE06, without phonons or spin–orbit coupling, but for the values that name the coupling", "program": "dft", "known_error": "In our tests on 80 compounds of Cu or Ag, HSE06 missed the measured gap by 0.35 eV on average, and was usually too narrow."}, "notes": ["The remaining notes are on the crystal's structure and ground state.", "r²SCAN binds monovalent Cu in oxides too weakly against divalent Cu and the metal, by about 0.1 eV for each Cu atom in our test against measurement. So it makes Cu₂O unstable against CuO and Cu, though the real one is stable."], "structure": {"origin_choice": 2, "cell": {"a": 4.246}, "sites": [["Cu", "4b", 0, 0, 0], ["O", "2a", 0.25, 0.25, 0.25]], "relaxed_in": "r²SCAN", "starting_structure": "a measured one from the Crystallography Open Database"}, "values": {"band_gap_eV": 2.03, "gap_type": "direct", "valence_top_at": "Γ", "conduction_bottom_at": "Γ", "least_direct_gap_eV": 2.03, "band_gap_with_spin_orbit_eV": 1.95}, "measured": ["The measured band gap is 2.17 eV, the limit of the yellow exciton series, at 0.038 K, by photoluminescence excitation spectroscopy, on a natural crystal, taken here to be of the form with space group Pn-3m (Versteegh et al., arXiv:2105.07942, 2021).", "A measured gap includes the effects of vibrations and of spin–orbit coupling, which usually narrow it, and an optical one is lower again by the exciton's binding. Where the gap is indirect, a value that isn't said to be direct or indirect may be the lowest direct gap.", "Measured: band gap 2.2 eV (direct).", "Measured: band gap 2.1 eV (cuprite).", "Measured: band gap 2.1 eV (298 K).", "Measured: band gap 2.2 eV (0 K).", "Measured: band gap 2.17 eV (0 K).", "Measured: band gap 2.17 eV (cuprite, single crystal, 1.2 K, optical absorption)."], "ground_state": {"method": "r²SCAN", "program": "dft", "energy_above_hull_meV_per_atom": 27, "band_gap_eV": 0.79, "magnetic_order": "none"}, "notes_on_the_results": {"notes": ["The gap with spin–orbit coupling is HSE06's, less the 0.08 eV that the coupling takes from the gap in r²SCAN on this structure."]}, "run_times": {"this_property": ["HSE06 single point (6 atoms, 256 k-points): 7 s on 16 vCPUs (Intel Xeon).", "r²SCAN+SOC single point with band energies (6 atoms, 256 k-points, with a search for the band edges): 13 s on 16 vCPUs (AMD EPYC).", "Together these used 5.3 vCPU-minutes.", "Of these, the runs added for a study of the band edges with spin–orbit coupling used 3.5 vCPU-minutes."]}}